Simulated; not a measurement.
{"formula": "RbLiHfSe3", "space_group": "Cmcm", "property": "refractive index and optical absorption", "method": {"name": "r²SCAN+rVV10 by independent particles, moved to HSE06's gap, without excitons, local fields, phonons or spin–orbit coupling", "program": "dft", "known_error": "In our tests on 54 crystals with direct gaps over 1.2 eV, it missed the refractive index measured below the gap by 3% on average, while Abbe numbers were about a quarter too high, and absorption near the edge was often only half the measured."}, "notes": ["The onsets share the error of HSE06's gap. In our tests on 150 semiconductors to which it gave 1 to 4 eV, HSE06 missed the measured gap by 0.3 eV on average, and was up to about 1 eV too narrow in ionic ones.", "The remaining notes are on the crystal's structure and ground state.", "The gap in r²SCAN+rVV10 is typically 20 to 30% too narrow, by our tests.", "With spin–orbit coupling a gap in r²SCAN+rVV10 is usually too narrow, so it needn't be nearer the real one than the gap without."], "caution": "Some of these results are doubtful; see the notes after them.", "structure": {"cell": {"a": 3.925, "b": 14.808, "c": 10.356}, "sites": [["Rb", "4c", 0, 0.2588, 0.25], ["Li", "4c", 0, 0.5425, 0.25], ["Hf", "4a", 0, 0, 0], ["Se", "4c", 0, 0.9463, 0.25], ["Se", "8f", 0, 0.3788, 0.543]], "relaxed_in": "r²SCAN+rVV10", "starting_structure": "a calculated one, made by putting other elements into a structure from the Materials Project or the Crystallography Open Database and relaxing it with the learned potential PET-OMat"}, "values": {"refractive_index_at_long_wavelengths": 2.55, "electronic_permittivity": 6.49, "refractive_index_at_589_nm": 2.91, "refractive_index_at_589_nm_by_polarisation": {"along a": 3.25, "along b": 2.55, "along c": 2.94}, "birefringence_at_long_wavelengths": 0.335, "birefringence_at_589_nm": 0.702, "abbe_number": null, "onset_of_direct_absorption_at_1_per_μm_eV": 1.96, "onset_above_band_gap_eV": 0.09, "onset_of_direct_absorption_at_10_per_μm_eV": 2.64, "direct_absorption_at_589_nm_per_μm": 4.8, "efficiency_of_an_ideal_solar_cell_0.5_μm_thick_by_direct_absorption_percent": 22.1}, "ground_state": {"method": "r²SCAN+rVV10", "program": "dft", "energy_above_hull_meV_per_atom": 0, "magnetic_order": "none"}, "notes_on_the_results": {"notes": ["Every transition is moved up by 0.44 eV, which makes the least direct gap 1.96 eV, as in HSE06. The band gap in HSE06 is 1.87 eV, and without phonons nothing is absorbed between the two.", "The transition across r²SCAN+rVV10's least direct gap, at Γ, is allowed: its Kane energy 2|p|²/m is 1.20 eV, as a mean over polarisations (3.6 along a, 0.00 along b and 0.00 along c).", "Some polarisation reaches 1 per μm at 1.96 eV, and at 2.53 eV all of them do, a spread of 0.58 eV. By axis, it is first reached at 1.96 eV along a, 2.39 eV along b and 2.53 eV along c.", "Up to 9 eV, the mean ε₂, smoothed by 0.1 eV, has peaks of 9.0 at 3.9 eV, 6.5 at 6.1 eV and 6.5 at 7.7 eV.", "Light of 589 nm lies above the direct gap, so the index there is the real part of a complex one, which we haven't tested and which can change fast with the wavelength. The mean index rises by 0.2294 from 656 to 486 nm, for an Abbe number of 8.3, which doesn't count, since the crystal absorbs at or near those wavelengths.", "Sunlight (AM1.5G) offers 17.6 mA/cm² above the band gap of 1.87 eV, of which a film 500 nm thick on a mirror, with no reflection at its front, absorbs 15.3 by direct transitions. With only the radiative loss of a perfect absorber with that gap, a film's efficiency would be 22.1%.", "Spin–orbit coupling, which is left out, narrows the least direct gap by 0.11 eV, and may move the onsets by as much."]}, "run_times": {"this_property": ["HSE06 single point with band energies (12 atoms, 81 k-points, bands at 8 k-points): 89 s on 16 vCPUs (Intel Xeon).", "r²SCAN+rVV10 single point with independent-particle optics (12 atoms, 81 k-points, 152 bands, k·p interpolation between the k-points): 2.4 min on 4 vCPUs (Intel Xeon).", "r²SCAN+rVV10 single point with independent-particle optics (12 atoms, 81 k-points, 1 k-point for the optics, 32 empty bands): 58 s on 4 vCPUs (Intel Xeon).", "Together these used 37 vCPU-minutes."]}}